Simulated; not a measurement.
{"formula": "Rb2NaPdF6", "space_group": "I4/mmm", "property": "altermagnetism and spin splitting", "method": {"name": "r²SCAN", "program": "dft", "known_error": "Its classing of a given order agreed with a second analysis for all 137 antiferromagnets in our tests, so it is as sure as the calculated order and structure."}, "notes": ["These values belong to the calculated collinear order, which may well not be the real one, and another order would have others.", "The remaining notes are on the crystal's structure and ground state.", "r²SCAN can choose the wrong magnetic order, or give one to a crystal that really has none."], "caution": "The crystal's structure or ground state is in some doubt; see the notes after the results.", "values": {"is_altermagnet": false, "largest_spin_moment_within_a_sphere_μB": 0.61}, "structure": {"cell": {"a": 5.956, "c": 8.809}, "sites": [["Rb", "4d", 0, 0.5, 0.25], ["Na", "2a", 0, 0, 0], ["Pd", "2b", 0, 0, 0.5], ["F", "4e", 0, 0, 0.2527], ["F", "8h", 0.2669, 0.2669, 0]], "relaxed_in": "r²SCAN", "starting_structure": "a calculated one from the Materials Project"}, "ground_state": {"method": "r²SCAN", "program": "dft", "energy_above_hull_meV_per_atom": 0, "magnetic_order": "antiferromagnetic", "kind_of_order_is_decided_in_this_method": false}, "notes_on_the_results": {"notes": ["In the calculated order, spins are parallel out to 5.96 Å, and opposed in all of the Pd–Pd pairs at 6.09 Å and in none at 8.42 Å. The real crystal's pattern can be another.", "It isn't an altermagnet, since a translation takes one spin's atoms to the other's, which makes the two spins' bands the same at every k-point. None of the orders that were searched is one.", "The remaining notes are on the crystal's structure and ground state.", "Learned potentials relaxed some other structures of this formula and put them higher, and DFT didn't calculate them, so one may still be lower.", "The magnetic order is undecided, since the lowest states are too close to rank with confidence.", "Without a U, the gap in r²SCAN of a compound with moments on an open d shell can be several times too narrow."]}}